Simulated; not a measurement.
{"formula": "Hf2ZnP", "space_group": "P2_1/m", "property": "relaxed structure and formation energy", "method": {"name": "r²SCAN", "program": "dft", "known_error": "On compounds other than oxides and halides in our tests, it missed measured formation enthalpies by 0.06 eV per atom and volumes by 1.6% on average. Its competing phases and elements may have used any of our builds. Put on one zero, their energies agreed within 0.13 meV per atom in nine of ten, but about one magnetic run in fifty ended in another state."}, "notes": ["A learned potential took the relaxation's first steps, and DFT finished it. No distortion of lower symmetry was looked for, except any that an order of spins or orbitals brings, so the crystal may be unstable against one.", "The values with spin–orbit coupling rest on a further run, with no atom moved. All the others leave it out.", "The hull is built from a list of measured and predicted phases of these elements, in the same method. Most of those were relaxed by a learned potential and then loosely by DFT, which in a few left the potential's cell as it was.", "In our tests the cohesive energies of 22 transition metals missed by 0.4 eV per atom on average, and a compound carries its elements' errors in proportion.", "The states at the Fermi level are averaged over about 0.1 eV.", "A label such as Hf1 counts that element's sites, in the structure's order.", "The formation energy is relative to hcp Hf, hcp Zn and black P (measured enthalpies usually start from red P or else from white P, which lies higher).", "Our list of phases has no other structure of this formula, so none was compared."], "structure": {"cell": {"a": 5.272, "b": 3.636, "c": 7.502, "beta": 110.19}, "sites": [["Hf", "2e", 0.2035, 0.25, 0.4184], ["Hf", "2e", 0.7318, 0.25, 0.9357], ["Zn", "2e", 0.6217, 0.25, 0.2909], ["P", "2e", 0.1338, 0.25, 0.792]], "relaxed_in": "r²SCAN", "before_relaxation": {"source": "a calculated one from the Alexandria database", "space_group": "P2_1/m", "cell": {"a": 5.307, "b": 3.663, "c": 7.518, "beta": 110.27}, "sites": [["Hf", "2e", 0.1993, 0.25, 0.417], ["Hf", "2e", 0.7339, 0.25, 0.9362], ["Zn", "2e", 0.6187, 0.25, 0.2918], ["P", "2e", 0.1346, 0.25, 0.7923]]}}, "values": {"formation_energy_eV_per_atom": -0.834, "energy_above_hull_meV_per_atom": 61, "cohesive_energy_eV_per_atom": 5.23, "band_gap_eV": 0.0, "states_at_fermi_level_per_eV_per_atom": 0.45, "unenhanced_sommerfeld_coefficient_mJ_per_K2_per_mol_of_atoms": 1.06, "density_g_per_cm3": 11.15, "volume_Å3_per_atom": 16.87, "magnetic_order": "none", "formation_energy_with_spin_orbit_eV_per_atom": -0.835, "band_gap_with_spin_orbit_eV": 0.0, "states_at_fermi_level_with_spin_orbit_per_eV_per_atom": 0.46, "dimensions_of_bonding": 3, "is_polar": false, "nearest_neighbours_Å": {"Zn–P": 2.43, "Hf–P": 2.64}, "neighbours": {"Hf1": "3 P (2 at 2.65 and 1 at 2.95 Å), 4 Zn (1 at 2.69, 2 at 2.74 and 1 at 2.88 Å) and 9 Hf at 3.33 to 3.64 Å", "Hf2": "4 P (2 at 2.64, 1 at 2.69 and 1 at 2.96 Å), 3 Zn (2 at 2.74 and 1 at 2.92 Å) and 9 Hf at 3.22 to 3.64 Å", "Zn": "2 P at 2.43 Å (97° apart) and 7 Hf at 2.69 to 2.92 Å", "P": "2 Zn at 2.43 Å and 7 Hf at 2.64 to 2.96 Å"}, "shortest_distances_of_other_pairs_Å": {"Zn–Zn": 3.64}, "lowest_mixture_of_other_formulas": [{"formula": "Hf3P2", "space_group": "Pnma", "share_of_atoms": 0.625, "formation_energy_eV_per_atom": -1.26, "structure_is_from": "the Materials Project"}, {"formula": "HfZn2", "space_group": "Fd-3m", "share_of_atoms": 0.375, "formation_energy_eV_per_atom": -0.288, "structure_is_from": "the Materials Project"}], "energy_above_that_mixture_meV_per_atom": 61}, "notes_on_the_results": {"notes": ["Through its 3 P, Hf1 shares edges with 3 Hf, and corners with 12 Hf (Hf–P–Hf 77 to 151°). Through its 4 P, Hf2 shares edges with 5 Hf, and corners with 14 Hf (Hf–P–Hf 77 to 151°). That count leaves out Zn.", "No lower state came from starting with parallel spins."]}, "run_times": {"relaxation_and_ground_state": ["The learned potential PET-MAD, first guess at the structure, which DFT may not use (8 atoms): 9 s on 4 vCPUs (Intel Xeon).", "r²SCAN single point, 4 runs (8 atoms): from 15 s (80 k-points, spin-polarised) to 26 s (240 k-points, spin-polarised, light settings) on 4 vCPUs (AMD EPYC), summing to 77 s.", "r²SCAN single point (8 atoms, 630 k-points): 10 s on 16 vCPUs (AMD EPYC).", "r²SCAN relaxation (8 atoms, 270 k-points, 6 steps): 12 s on 16 vCPUs (AMD EPYC).", "r²SCAN single point with band energies (8 atoms, 324 k-points, bands at 454 k-points): 12 s on 16 vCPUs (AMD EPYC).", "r²SCAN single point with density of states (8 atoms, 150 k-points, 1,200-point k-mesh for the density of states): 12 s on 16 vCPUs (AMD EPYC).", "r²SCAN+SOC single point with density of states (8 atoms, 150 k-points, 1,200-point k-mesh for the density of states): 39 s on 16 vCPUs (AMD EPYC).", "Together these used 28 vCPU-minutes."]}}